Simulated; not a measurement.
{"formula": "Fe13O15", "space_group": "P-1", "property": "a calculation that gave no result", "of": {"calculation": "the electrons' response", "settings": {"functional": "hse06"}}, "method": {"name": "the electrons' response in HSE06, for the crystal as relaxed in r²SCAN+U (U = 2.5 eV on Fe)", "program": "dft"}, "notes": ["The remaining notes are on the crystal's structure and ground state.", "In our tests on oxides, the gap in r²SCAN with a U missed measured ones by 0.5 eV on average, and was about as often too wide as too narrow.", "r²SCAN+U can choose the wrong magnetic order, or give one to a crystal that really has none."], "caution": "The crystal's structure or ground state is in some doubt; see the notes after the results.", "structure": {"cell": {"a": 5.225, "b": 6.834, "c": 9.097, "alpha": 72.24, "beta": 72.92, "gamma": 82.66}, "sites": [["Fe", "1a", 0, 0, 0], ["Fe", "2i", 0.1073, 0.771, 0.4734], ["Fe", "2i", 0.2107, 0.2015, 0.2039], ["Fe", "2i", 0.2467, 0.6042, 0.9423], ["Fe", "2i", 0.3257, 0.012, 0.6663], ["Fe", "2i", 0.4085, 0.4069, 0.3966], ["Fe", "2i", 0.4651, 0.7867, 0.1414], ["O", "1g", 0, 0.5, 0.5], ["O", "2i", 0.0979, 0.909, 0.2399], ["O", "2i", 0.1361, 0.2811, 0.9864], ["O", "2i", 0.1789, 0.7352, 0.691], ["O", "2i", 0.252, 0.103, 0.4307], ["O", "2i", 0.3739, 0.4729, 0.1688], ["O", "2i", 0.4066, 0.9023, 0.8983], ["O", "2i", 0.4983, 0.2875, 0.6132]], "relaxed_in": "r²SCAN+U (U = 2.5 eV on Fe)", "starting_structure": "a calculated one from the Materials Project"}, "ground_state": {"method": "r²SCAN+U", "program": "dft", "energy_above_hull_meV_per_atom": 51, "magnetic_order": "antiferromagnetic"}, "notes_on_the_results": {"notes": ["It was stopped before it finished.", "The remaining notes are on the crystal's structure and ground state.", "The lowest calculated mixture of competing phases rests on the fitted energy of Fe, with which that metal's compounds are usually off by 0.1 eV for each of its atoms, and seldom by over 0.3. Alloys and other metal-rich compounds of Fe are left out in r²SCAN+U, and one of them might lower the mixture."]}, "run_times": {"this_calculation": ["HSE06 single point, unfinished (56 atoms, 18 k-points, spin-polarised): 5.0 h on 16 vCPUs (Intel Xeon)."]}}